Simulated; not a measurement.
{"property": "capture of carriers at a defect's level", "host": "fluorite CaF₂", "formula": "CaF2", "space_group": "Fm-3m", "defect": "La on a site of Ca", "symbol": "La_Ca", "level": "(+1/0)", "series": ["Capture at the levels of La_Ca in fluorite CaF₂", "Capture at the (+1/0) level of La_Ca in fluorite CaF₂, alone and with a neighbouring defect", "Capture at the (+1/0) level of defects on a site of Ca in fluorite CaF₂", "Capture at the (+1/0) level of La on a cation's site, in several hosts"], "method": "Every value is calculated by DFT, and not measured, in our plane-wave PAW DFT code. Each is under its method's name: the screened hybrid HSE06; DD-r²SCAN, which is r²SCAN with a share of 1/ε∞ = 0.456 of unscreened exact exchange; the middle-range hybrid HISS; or plain r²SCAN, whose gap is too narrow. The cell has 120 sites, on r²SCAN's lattice, with one mean-value k-point and smooth cutoffs centred on 510 eV (HSE06 and HISS) and 570 eV (DD-r²SCAN and r²SCAN). Each charge's start came from a search of many sites, shapes and spins in r²SCAN and HSE06, on an earlier build. HSE06 relaxed those starts. To find two states that a downhill path joins, one charge's structure is then given the other charge and relaxed. Each method relaxed both states at those spins, and followed each along the line through the minima, with closed shells kept unpolarised. Lower electronic states were searched for at both minima's structures, and not at the other points. The points take a looser SCF tolerance than the default, which moved a test's energy by under 0.2 meV. Where the carrier leaves its orbital on the defect, the difference of the two curves is extended as a straight line. Levels have Kumagai and Oba's correction (Phys. Rev. B 89, 195205), and count from that method's own band edges. The ions beyond the cell are added, as a second vibration that a point charge displaces, to the relaxation energies, Huang–Rhys factors, light, barriers and cross-sections. Cross-sections follow Alkauskas, Yan and Van de Walle (Phys. Rev. B 90, 075202), on each method's anharmonic curves. All take HSE06's electron–phonon coupling with the bands within 26 meV of the edge, uncorrected for the cell's charge, and a point charge's Sommerfeld factor at HSE06's harmonic mean mass. That analysis is by our own code. There is no spin–orbit coupling, dispersion term, vibrational entropy or narrowing of the gap by vibrations.", "lab_check": {"result": "This kind missed most of the marks that were set before it was compared with measurements. Only its levels passed. The figures are HSE06's, mostly for Si, Ge and GaN, and no gate oxide or silicon nitride was checked.", "levels": "Passed in HSE06 and DD-r²SCAN, and missed in the other two. 55 of 57 were found, and missed by 0.13 eV on average (10% of the gap), and by up to 0.67. DD-r²SCAN's missed by 0.13, HISS's by 0.18 and r²SCAN's by 0.28. Differences within a host missed by 0.14 eV, which is 90% of their mean size, though those over 0.2 eV had the right sign in 93% of pairs. The only three in oxides (Ga₂O₃ and ZnO) were all about 0.4 eV too shallow (34 to 71% of their depth). HSE06's gaps of GaN and AlN are 8% too narrow, and the other hybrids' 5 to 16% too wide. Oxides' gaps may be further off.", "relaxation_energies": "Missed. 20 were too large by 0.17 eV on average (53% of the measured mean), as an offset and not a factor, and the other hybrids' were larger still. In GaN about 0.07 eV of that comes from how the measured ones are defined. Changes within a host were good to 28%, and those over 0.1 eV had the right sign in 96% of pairs. Ten phonon energies were 37% too low, largely as they leave out the ions beyond the cell.", "light": "Missed. All 16 energies were too low, by 0.45 eV on average (17%; DD-r²SCAN's missed by 12% and HISS's by 11%) and by up to 1.3 in ZnO, though changes over 0.2 eV within a host all had the right sign. Ten widths in GaN were within 11% on average, but their order was unreliable.", "cross_sections": "Missed badly. 30 of 44 got a value. The 16 that release under three times their relaxation energy were off by a median factor of 10, and by up to 10⁵. The other 14 were off by a median factor of about 6,000, and by up to 10¹⁰ or more, nearly all too low, as were all 7 at attractive centres.", "barriers": "Missed. The cross-sections' own had a value for only 11, which missed by 0.02 eV on average, or as much as their size. Of the 16 classical barriers on the curves, 8 were under 0.1 eV, and the rest were 0.12 to 2.3 eV. So a high barrier or a small cross-section here doesn't show that the real capture is slow."}, "known_error": "A random sample, of 69 levels of 25 defects, was repeated in HSE06 in a cell about twice as large, at one k-point. In gaps over 2 eV the levels moved by 0.3% of the gap on average, the relaxation energies by 1.5% of their mean and the barriers by 5% of theirs. In narrower gaps those were 1.3%, 7% and 27%, the last mostly in a few cases. Cross-sections typically moved under twofold, but at worst by over 10⁵ (in Ge). By the later, fuller set of those repeats, about one in nine distances between the minima, and one in seven Huang–Rhys factors, moved by 10% or more. Searching 26 crossings in all coordinates changed their barriers by about 20% of their mean, and lowered 5 by over 0.1 eV. In a small cell, VASP's HSE06 repeated 172 sums of the two relaxation energies to 0.3% of their mean in the wider gaps, and to 0.5% in the narrower. In one more it ended in another electronic state, and was 55% higher. A barrier that rests on an extended curve is rough. Searching 61 defects again, with three times the random moves, found a lower state at 7 of their 183 stable charges (4%).", "definitions": "Q is the mass-weighted distance along the straight line from the higher charge's minimum (x = 0) to the lower's (x = 1). A charge's relaxation energy is its energy at the other's structure above its own minimum. Its phonon energy is from the cell's curvature along Q about that minimum, and its Huang–Rhys factor counts the phonons in its relaxation. A barrier on the curves is the least classical energy at which the two states meet, with the carrier at its band's edge. Tunnelling or a crossing off the line can make a real activation energy far lower, and a repulsive centre's field adds to it. Marcus's is (released − λ)²/4λ, for the mean relaxation energy λ, where the two are within twofold. A capture is inverted if it releases more than the final charge's relaxation energy. Light's energies are vertical ones, between the level and that band's edge. They're given where they lie in the gap and both charges keep the carrier on the defect, and don't show that it glows. A width is at half height, for a Gaussian. It takes one vibration along the line for all those in the cell, and so is narrower than they would give wherever soft and stiff ones both take part. A cross-section is for direct capture by many phonons alone, into one final structure, and is the coefficient over √(3kT/m), with the density-of-states mass. It leaves out capture through excited or hydrogen-like states, other vibrations, Auger capture and light, so a real one can be far larger. The carrier is taken to be in its band, though many oxides trap holes by themselves. A host's atom between the sites, with an empty site beside it, has sometimes just swung aside by about 1 Å, with its bonds whole. A small v is a vacancy.", "band_gap_eV": {"HSE06": 9.44, "DD-r²SCAN": 12.76, "HISS": 10.6, "r²SCAN": 8.03}, "level_above_valence_band_eV": {"HSE06": 8.61, "DD-r²SCAN": 10.95, "HISS": 9.55, "r²SCAN": 7.37}, "distance_between_the_minima_u½Å": {"HSE06": 2.72, "DD-r²SCAN": 2.72, "HISS": 2.7, "r²SCAN": 2.66}, "longest_move_of_an_atom_Å": {"HSE06": 0.17, "DD-r²SCAN": 0.18, "HISS": 0.18, "r²SCAN": 0.17}, "part_of_each_relaxation_energy_from_ions_beyond_the_cell_eV": 0.56, "states": [{"charge": 1, "net_spin_μB": 0, "structure_in_HSE06": "One La lies on an 8-fold site of Ca, with 8 F at 2.38 Å.", "relaxation_energy_eV": {"HSE06": 1.67, "DD-r²SCAN": 1.72, "HISS": 1.67, "r²SCAN": 1.6}, "phonon_energy_meV": {"HSE06": 35, "DD-r²SCAN": 36, "HISS": 36, "r²SCAN": 35}, "Huang_Rhys_factor": {"HSE06": 41.0, "DD-r²SCAN": 42.0, "HISS": 41.0, "r²SCAN": 39.0}}, {"charge": 0, "net_spin_μB": 1, "structure_in_HSE06": "One La lies on an 8-fold site of Ca, with 8 F at 2.43 to 2.48 Å.", "relaxation_is_a_rough_one_from_an_extended_curve_in": "HSE06, HISS and r²SCAN", "relaxation_energy_eV": {"HSE06": 1.43, "DD-r²SCAN": 1.55, "HISS": 1.53, "r²SCAN": 1.47}, "phonon_energy_meV": {"HSE06": 35, "DD-r²SCAN": 36, "HISS": 36, "r²SCAN": 35}, "Huang_Rhys_factor": {"HSE06": 34.0, "DD-r²SCAN": 37.0, "HISS": 37.0, "r²SCAN": 36.0}}], "electron_capture": {"reaction": "La_Ca(+1) + e⁻ → La_Ca(0)", "centre": "attractive", "energy_released_eV": {"HSE06": 0.84, "DD-r²SCAN": 1.81, "HISS": 1.05, "r²SCAN": 0.66}, "barrier_rests_on_an_extended_curve_in": "HSE06, DD-r²SCAN, HISS and r²SCAN", "barrier_on_the_curves_eV": {"HSE06": 0.07, "DD-r²SCAN": 0.01, "HISS": 0.04}, "Marcus's_barrier_eV": {"HSE06": 0.08, "DD-r²SCAN": 0.0, "HISS": 0.05, "r²SCAN": 0.12}, "emitted_light_eV": {"DD-r²SCAN": 0.26}, "absorbed_light_that_frees_the_carrier_eV": {"HSE06": 2.5, "DD-r²SCAN": 3.53, "HISS": 2.72, "r²SCAN": 2.26}, "doubts_on_the_cross_section": "A value over 7.8e-14 cm² passes what s-wave scattering allows at 300 K, so it only shows that the capture is very fast.", "direct_multiphonon_cross_section_at_300_K_cm²": {"HSE06": 4e-14, "DD-r²SCAN": 4.4e-13, "HISS": 1.2e-13, "r²SCAN": 6.7e-15}, "its_range_among_the_hybrids_in_decades": 1.0, "in_HSE06": {"coupling_eV_per_u½Å": 0.059, "coupling_taken_at": "La_Ca(0)", "Sommerfeld_factor_at_300_K": 17.0, "coefficient_at_300_K_cm³_per_s": 6.3e-07, "cross_section_cm²": {"150 K": 3.7e-14, "450 K": 4.3e-14}, "its_activation_energy_near_300_K_eV": 0.01}}, "hole_capture": {"reaction": "La_Ca(0) + h⁺ → La_Ca(+1)", "centre": "neutral", "energy_released_eV": {"HSE06": 8.61, "DD-r²SCAN": 10.95, "HISS": 9.55, "r²SCAN": 7.37}, "barrier_on_the_curves_eV": {"HSE06": "over 2.5", "DD-r²SCAN": "over 2.5", "HISS": "over 2.5", "r²SCAN": "over 2.5"}, "Marcus's_barrier_eV": {"HSE06": "over 2.5", "DD-r²SCAN": "over 2.5", "HISS": "over 2.5", "r²SCAN": "over 2.5"}, "emitted_light_eV": {"HSE06": 6.94, "DD-r²SCAN": 9.23, "HISS": 7.88, "r²SCAN": 5.78}, "its_width_at_0_K_eV": {"HSE06": 0.63, "DD-r²SCAN": 0.64, "HISS": 0.64, "r²SCAN": 0.62}, "absorbed_light_that_frees_the_carrier_eV": {"DD-r²SCAN": 12.51}, "doubts_on_the_cross_section": "In HSE06 the capture releases over three times its relaxation energy, where one vibration gives far too little, and other routes usually take over. The coupling along the line is very weak, as it is where symmetry forbids it, so other vibrations, or a band just past the edge, may carry the capture.", "direct_multiphonon_cross_section_at_300_K_cm²": {"HSE06": "under 1e-24", "DD-r²SCAN": "under 1e-24", "HISS": "under 1e-24", "r²SCAN": "under 1e-24"}, "in_HSE06": {"coupling_eV_per_u½Å": 0.0004, "coupling_taken_at": "La_Ca(0)", "Sommerfeld_factor_at_300_K": 1.0}}, "agreement_between_methods": {"the_level_lies": {"in the gap's upper half": "HSE06, DD-r²SCAN, HISS and r²SCAN"}, "the_lower_barrier_on_the_curves_is": {"the electron's": "HSE06, DD-r²SCAN, HISS and r²SCAN"}, "the_electron's_capture_is": {"not inverted": "HSE06, HISS and r²SCAN", "inverted": "DD-r²SCAN"}, "the_hole's_capture_is": {"inverted": "HSE06, DD-r²SCAN, HISS and r²SCAN"}, "range_of_λ_among_the_hybrids_as_percent_of_its_mean": 6}, "atoms_in_HSE06": {"orbital_that_takes_the_carrier": "By Löwdin's projections at x = 0.5 and one k-point, which can make like atoms differ, it has 66% on La1 (mostly d), and 2% on the half of the atoms that is furthest from the defect.", "bonds_and_near_distances_that_change_most_Å_from_+1_to_0": ["Ca1–F5 2.408 → 2.274", "Ca5–F7 2.408 → 2.274", "Ca4–F1 2.407 → 2.274", "F3–Ca7 2.407 → 2.275", "F4–La1 2.382 → 2.476", "F6–La1 2.382 → 2.476"], "columns": "atom | place at x = 0, in Å from the defect's middle | move to x = 1, in Å | moments at x = 0 and 1, in μB | Bader charges likewise", "nearest_atoms": ["La1 | 0.00 0.00 0.00 | 0.00 -0.14 0.00 | 0.00 0.42 | 2.40 1.86", "F1 | 1.38 -1.37 -1.37 | 0.12 0.04 -0.12 | 0.00 0.03 | -0.84 -0.86", "F2 | -1.38 1.37 1.37 | -0.02 -0.01 0.02 | 0.00 0.01 | -0.84 -0.85", "F3 | 1.38 -1.37 1.38 | 0.12 0.04 0.11 | 0.00 0.03 | -0.84 -0.86", "F4 | 1.38 1.38 -1.37 | 0.02 -0.01 -0.02 | 0.00 0.01 | -0.84 -0.85", "F5 | -1.38 -1.38 1.37 | -0.12 0.04 0.12 | 0.00 0.03 | -0.84 -0.86", "F6 | -1.38 1.37 -1.38 | -0.02 -0.01 -0.02 | 0.00 0.01 | -0.84 -0.85", "F7 | -1.37 -1.38 -1.38 | -0.12 0.04 -0.11 | 0.00 0.03 | -0.84 -0.86", "F8 | 1.37 1.38 1.38 | 0.02 -0.01 0.02 | 0.00 0.01 | -0.84 -0.85", "Ca1 | -2.77 0.00 2.77 | -0.01 0.02 0.01 | 0.00 0.00 | 1.71 1.71", "Ca2 | 2.77 -2.77 0.00 | -0.07 0.03 0.00 | 0.00 0.07 | 1.71 1.70", "Ca3 | 0.00 -2.77 2.77 | 0.00 0.03 -0.07 | 0.00 0.07 | 1.71 1.70", "Ca4 | 2.77 0.00 -2.77 | 0.01 0.02 -0.01 | 0.00 0.00 | 1.71 1.71", "Ca5 | -2.77 0.00 -2.78 | -0.01 0.02 -0.01 | 0.00 0.00 | 1.71 1.71", "Ca6 | -2.77 -2.78 0.00 | 0.07 0.03 0.00 | 0.00 0.07 | 1.71 1.70", "Ca7 | 2.77 0.00 2.78 | 0.02 0.02 0.01 | 0.00 0.00 | 1.71 1.71", "Ca8 | 0.00 -2.77 -2.77 | 0.00 0.03 0.07 | 0.00 0.07 | 1.71 1.70"]}, "curves_in_HSE06": {"columns": "x | Q in u½Å | the cell's energy in eV above its own minimum, of La_Ca(+1) | of La_Ca(0). Brackets mark a point that the curve leaves out, as one charge's electrons are changing their state there or before it, and a dash one that wasn't obtained.", "points": ["-1.52 | -4.15 | 2.608 | –", "-1.12 | -3.06 | 1.404 | –", "-0.74 | -2.01 | 0.602 | –", "-0.36 | -0.97 | 0.140 | (0.918)", "0.00 | 0.00 | 0.000 | (0.747)", "0.25 | 0.68 | 0.069 | 0.520", "0.50 | 1.36 | 0.275 | 0.254", "0.75 | 2.04 | 0.619 | 0.066", "1.00 | 2.72 | 1.102 | 0.000", "1.36 | 3.72 | 2.059 | 0.152", "1.72 | 4.69 | 3.297 | 0.608", "2.09 | 5.69 | 4.873 | 1.407", "2.47 | 6.72 | 6.855 | 2.607"]}, "host_crystal": {"primitive_cell_Å": ["2.7193 -2.7193 0.0000", "-2.7193 0.0000 -2.7193", "2.7193 2.7193 0.0000"], "supercell_matrix": [[-4, -3, -1], [-2, 2, 1], [-2, -3, -4]], "nearest_image_Å": 12.8, "means_over_directions_in_r²SCAN": {"optical_permittivity": 2.19, "static_permittivity": 7.24, "mean_longitudinal_optical_phonon_meV": 59}, "masses_of_one_band_and_valley_in_HSE06": {"electron": {"density_of_states": 0.55, "harmonic_mean": 0.55}, "hole": {"density_of_states": 3.4, "harmonic_mean": 1.9}}}, "run_times": ["HSE06 relaxation and search for lower electronic states in our DFT code, 3 runs (120 atoms): 19 to 23 s each on one H100.", "HSE06 in our DFT code: both charges' relaxations, the points of both curves, and the searches for lower electronic states (120 atoms): 130 s on one H100.", "HSE06 relaxation of the perfect supercell, and band edges in the primitive cell, in our DFT code (120 atoms): 10 s on one H100.", "HSE06 electron–phonon couplings with the band edges in our DFT code (120 atoms): 102 s on one H100.", "DD-r²SCAN in our DFT code: both charges' relaxations, the points of both curves, and the searches for lower electronic states (120 atoms): 253 s on one H100.", "DD-r²SCAN relaxation of the perfect supercell, and band edges in the primitive cell, in our DFT code (120 atoms): 18 s on one H100.", "HISS in our DFT code: both charges' relaxations, the points of both curves, and the searches for lower electronic states (120 atoms): 188 s on one H100.", "HISS relaxation of the perfect supercell, and band edges in the primitive cell, in our DFT code (120 atoms): 21 s on one H100.", "r²SCAN in our DFT code: both charges' relaxations, the points of both curves, and the searches for lower electronic states (120 atoms): 1,109 s on 32 vCPUs (AMD EPYC 9755).", "r²SCAN relaxation of the perfect supercell, and band edges in the primitive cell, in our DFT code (120 atoms): 43 s on 32 vCPUs (Intel Xeon)."]}